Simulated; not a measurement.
{"series": "Guests making the same hops into vacancies of amorphous Ru₇₀Ta₃₀, in which only the guest changes", "guest": "Mg", "host": "amorphous Ru₇₀Ta₃₀", "what": "One Mg atom on a site of Ru, hopping into a vacancy of that site's element beside it. A real glass needn't diffuse by vacancies, which can close up, above all when it's warm.", "method": "Plane-wave PAW DFT in our DFT code, in neutral cells at the host's own lattice, with a Gaussian smearing of 0.1 eV and no vibrational terms. r²SCAN relaxed the atoms to about 0.025 eV/Å, and ran climbing-image elastic bands to 0.06, at the one k-point (¼, ¼, ¼) and without the program's default test that a top has only one unstable direction. Its energies are single points with a search for lower electronic states, on a shifted 2×2×2 mesh, with a smooth cutoff centred on 510 eV, and are extrapolated to no smearing. PBEsol and RPBE have the same structures, scaled to the host's volume in that functional, with no relaxation or search of their own, so a very low barrier can come out negative. They start from r²SCAN's state, or for a foreign guest from V to Ni afresh, with a moment on it.", "search": "The learned potential PET-MAD-S 1.6 tried 24 random vacancies, each with up to three of its nearest like atoms. 16 stayed open at both ends of a hop with a barrier, and each took its easiest such hop. r²SCAN ran 12 of them for the host's own atom, and these are among those that it confirmed. So they aren't a fair sample of all its sites, and probably favour that atom over a guest. A guest starts from that atom's band. The potential also relaxed three bowed paths for it, and r²SCAN ran the lowest that went another way, if that was about as low. Other neighbours' hops, and the vacancy's way back round the guest, weren't tried.", "definitions": "The substitution energy is that of exchanging a host atom for the guest, with both elements as reservoirs. It and the binding count from any lower state to which the host relaxed once its atom was put back (host_settled_by_eV). A vacancy's formation energy is against its own element too. The binding is positive where the guest makes the vacancy cheaper to form. The barrier is the path's top over its start. The activation over the host's own atom is the guest's barrier, less that atom's on the same hop and less the binding. An element's reference is its crystal, relaxed in each functional: hexagonal close-packed Mg; hexagonal close-packed Ru. A rate is (kT/h) exp(−barrier/kT), with that prefactor assumed, for a guest that is already at the start. It ignores the hop back, and so is no rate of diffusion. Neighbours lie within 0.45 Å of the sum of the two covalent radii. Charges and volumes are Bader's, and are null where the program warned of unstable basins at or beside the guest, and for Be, whose charges proved erratic. Moments are Hirshfeld's, and in a host that is otherwise no magnet a small one on the cell alone may be an artefact. atoms_near lists those within 3.6 Å of the guest, by their x, y and z from it in Å. band is at the one k-point, and gives each image's distance of the guest from its start in Å, and its energy in eV. Of the other bands, an unfinished one was usually stopped as too high, so its top is no saddle, and one to no well ends under 0.05 eV below its top. band's_warnings are the program's own codes. estimated_change_at_a_relaxed_volume_eV comes from the pressures and the bulk modulus, and isn't included in any value.", "lab_check": "This missed its check. In 14 cases in glasses of metals alone, changes between guests in the main method's mean activation over the host's own atom were set against those in measured activation energies of diffusion (Hahn et al., 1987; Dörner and Mehrer, 1991; Sharma et al., 1994; Faupel et al., 2003). They were off by a mean of 0.28 eV, or 99% of their measured size, and 3 of the 6 over 0.3 eV had the right sign. No barrier, binding, substitution energy or vacancy's energy was checked by itself.", "known_errors": "Sites differ, and one guest's barriers in one host scatter by a median 60% of their mean. A missed path leaves a barrier too high. Twice as many bowed paths from another seed moved 48 barriers by a mean of 0.000 eV (0.0% of their mean size). Going from the one k-point to the mesh moved 1309 barriers of voids and vacancies by a mean of 0.05 eV (5% of their mean size), and a 3×3×3 mesh then moved 16 voids' barriers by a mean of 0.02 eV (1% of their mean size). VASP's r²SCAN, on the same structures, differed from 23 barriers by a mean of 0.005 eV (0.5% of their mean size). The test of a top's order left 13 voids' barriers unchanged, 12 of them in metallic glasses. Three more, in trial cells of nitrides, gave no comparison, as the repeat found a lower start. No larger cell was tried.", "the_host": {"cells": "3 periodic cells with no surface, chosen from four or five for a low energy and no strong Bragg peak, though so small a cell can be partly ordered or demixed. Learned potentials quenched them from the melt (NEP89, under 1 GPa, at about 100 K/ps; PET-MAD-S 1.6 at about 60 K/ps). The learned PET-MAD-S 1.6 annealed each briefly and kept whichever of 460 or more local disturbances, swaps of unlike atoms among them, lowered it, and r²SCAN relaxed it to about zero stress. Such a glass can still settle further, and a deposited film can be more porous, less pure or crystalline.", "atoms_in_a_cell": {"Ru": 70, "Ta": 30}, "in_r²SCAN_without_spin": {"density_g_cm3": 13.65, "one_cell's_rough_bulk_modulus_GPa": 280, "states_at_the_Fermi_level_per_eV_and_atom": 0.82, "mean_Bader_charges_e": {"Ru": -0.55, "Ta": 1.28}}}, "over_the_hops": {"on_Ru_sites": {"substitution_energy_eV": {"count": 4, "mean": {"r²SCAN": 0.72, "PBEsol": 0.78, "RPBE": 0.72}, "r²SCAN's_range": [0.43, 0.9], "r²SCAN's_standard_error": 0.11, "methods'_agreement_beyond_0.05_eV": {"on_each_member's_sign": {"agree": 4, "disagree": 0}, "on_each_pair's_order": {"agree": 5, "disagree": 0, "too_close_to_tell": 1}}}, "binding_to_the_vacancy_eV": {"count": 1, "mean": {"r²SCAN": 0.28, "PBEsol": 0.32, "RPBE": 0.29}, "methods'_agreement_beyond_0.05_eV": {"on_each_member's_sign": {"agree": 1, "disagree": 0}}}, "barrier_eV": {"count": 1, "mean": {"r²SCAN": 0.11, "PBEsol": 0.07, "RPBE": 0.1}, "methods'_agreement_beyond_0.05_eV": {"on_each_member's_sign": {"agree": 1, "disagree": 0}}}, "activation_over_the_host's_own_atom_eV": {"count": 1, "mean": {"r²SCAN": -0.89, "PBEsol": -0.84, "RPBE": -0.79}, "methods'_agreement_beyond_0.05_eV": {"on_each_member's_sign": {"agree": 1, "disagree": 0}}}}}, "hops": [{"hop": 1, "cell": 1, "between_sites_of": "Ru", "no_barrier": "From both sites the guest relaxed to within 1 Å of one place, so it makes no hop between them.", "no_binding": "The guest's places with and without the vacancy are 2.4 Å apart, so the difference between two sites would count as binding.", "doubts": ["At the start, the guest lies over 1 Å from its place in the hop of the host's own atom."], "substitution_energy_eV": {"r²SCAN": 0.69, "PBEsol": 0.77, "RPBE": 0.72}, "barrier_of_the_host's_own_atom_eV": {"r²SCAN": 0.1, "PBEsol": 0.12, "RPBE": 0.08}, "vacancy's_formation_energy_with_no_guest_eV": {"r²SCAN": 2.26, "PBEsol": 2.39, "RPBE": 2.13}, "in_r²SCAN": {"with_no_vacancy": {"distance_from_the_site_Å": 0.0, "neighbours": {"Ru": {"count": 7, "shortest_Å": 2.49, "mean_Å": 2.7}, "Ta": {"count": 5, "shortest_Å": 2.75, "mean_Å": 2.98}}, "charge_e": 1.56, "volume_Å³": 4.8, "moment_μB": 0.0}, "at_the_start": {"neighbours": {"Ru": {"count": 8, "shortest_Å": 2.6, "mean_Å": 2.79}, "Ta": {"count": 4, "shortest_Å": 2.92, "mean_Å": 2.99}}, "charge_e": 1.56, "volume_Å³": 5.3, "moment_μB": 0.0, "atoms_near": "Ru 1.79 0.78 -1.71; Ru -1.32 1.76 1.48; Ru -1.03 -0.97 2.33; Ru 1.91 -1.71 -1.06; Ru 2.61 0.06 1.00; Ru -1.03 -2.65 0.04; Ru 1.18 -2.21 1.38; Ta -2.86 -0.45 -0.40; Ta 1.47 2.44 0.70; Ta -0.43 -1.99 -2.19; Ru -1.91 2.25 -0.98; Ta 0.67 0.81 2.93"}}}, {"hop": 2, "cell": 1, "between_sites_of": "Ru", "barrier_eV": {"r²SCAN": 0.11, "PBEsol": 0.07, "RPBE": 0.1}, "end_over_start_eV": {"r²SCAN": -0.13, "PBEsol": -0.15, "RPBE": -0.14}, "substitution_energy_eV": {"r²SCAN": 0.43, "PBEsol": 0.49, "RPBE": 0.42}, "binding_to_the_vacancy_eV": {"r²SCAN": 0.28, "PBEsol": 0.32, "RPBE": 0.29}, "activation_over_the_host's_own_atom_eV": {"r²SCAN": -0.89, "PBEsol": -0.84, "RPBE": -0.79}, "barrier_of_the_host's_own_atom_eV": {"r²SCAN": 0.73, "PBEsol": 0.59, "RPBE": 0.6}, "vacancy's_formation_energy_with_no_guest_eV": {"r²SCAN": 1.23, "PBEsol": 1.34, "RPBE": 1.17}, "log10_of_the_hop's_rate_per_s": {"100 °C": {"r²SCAN": 11.4, "PBEsol": 12.0, "RPBE": 11.6, "spread": 0.6}, "400 °C": {"r²SCAN": 12.3, "PBEsol": 12.6, "RPBE": 12.4, "spread": 0.3}}, "in_r²SCAN": {"with_no_vacancy": {"distance_from_the_site_Å": 0.1, "neighbours": {"Ru": {"count": 9, "shortest_Å": 2.62, "mean_Å": 2.84}, "Ta": {"count": 4, "shortest_Å": 2.74, "mean_Å": 2.95}}, "charge_e": 1.57, "volume_Å³": 5.1, "moment_μB": 0.0}, "at_the_start": {"neighbours": {"Ru": {"count": 8, "shortest_Å": 2.69, "mean_Å": 2.89}, "Ta": {"count": 4, "shortest_Å": 2.75, "mean_Å": 2.95}}, "charge_e": 1.56, "volume_Å³": 5.5, "moment_μB": 0.0, "atoms_near": "Ru -1.08 1.81 1.67; Ru 1.79 -1.18 -1.71; Ta -2.24 -1.08 -1.18; Ta 1.55 1.67 1.57; Ru 2.07 -1.66 0.90; Ru -0.73 0.40 -2.69; Ru -2.20 -0.75 1.65; Ru 0.19 -2.88 -0.65; Ru 2.98 0.65 -0.31; Ta -0.29 -2.39 1.99; Ta 1.52 1.54 -2.30; Ru 0.12 -0.14 3.20"}, "at_the_top": {"neighbours": {"Ru": {"count": 6, "shortest_Å": 2.6, "mean_Å": 2.93}, "Ta": {"count": 4, "shortest_Å": 2.78, "mean_Å": 2.94}}, "charge_e": 1.57, "volume_Å³": 5.7, "moment_μB": 0.0, "atoms_near": "Ru -0.45 -0.40 -2.52; Ru -0.75 0.85 2.37; Ta 1.77 0.36 2.11; Ta -1.87 -1.96 -1.04; Ru -2.82 0.41 0.85; Ta 1.81 0.78 -2.24; Ru 1.91 -1.81 -1.48; Ta -2.45 1.26 -1.44; Ru -1.82 -1.74 1.83; Ru 3.22 0.05 -0.18; Ru -0.19 3.27 -0.95; Ru 0.34 -3.41 -0.27; Ru 0.59 3.02 1.62; Ru 2.49 -2.25 0.97; Ru 2.19 2.72 -0.52; Ru -1.90 2.87 0.78"}, "moving_most_across_the_top": "the guest", "at_the_end": {"neighbours": {"Ru": {"count": 8, "shortest_Å": 2.65, "mean_Å": 2.9}, "Ta": {"count": 4, "shortest_Å": 2.84, "mean_Å": 2.97}}, "charge_e": 1.57, "volume_Å³": 5.6, "moment_μB": 0.0}, "jump_Å": 1.86, "neighbours_left_behind": 7, "other_atoms_that_moved_over_1_Å": [], "band": [[0.0, 0.0], [0.1, 0.05], [0.1, 0.04], [0.3, 0.08], [0.4, 0.09], [0.5, 0.09], [0.9, 0.1], [1.2, 0.09], [1.6, 0.01], [1.7, -0.04], [1.9, -0.08]], "moved_with_spin": false, "rise_in_the_cell's_pressure_from_start_to_top_GPa": -0.05, "estimated_change_at_a_relaxed_volume_eV": {"barrier": 0.0}}}, {"hop": 3, "cell": 2, "between_sites_of": "Ru", "no_barrier": "The guest hardly rests at its start, as its path rises by under 0.05 eV, on the band or in the single points.", "no_binding": "The pair falls from its start with hardly any barrier, so that is no resting place.", "substitution_energy_eV": {"r²SCAN": 0.9, "PBEsol": 0.92, "RPBE": 0.87}, "barrier_of_the_host's_own_atom_eV": {"r²SCAN": 0.7, "PBEsol": 0.56, "RPBE": 0.57}, "vacancy's_formation_energy_with_no_guest_eV": {"r²SCAN": 2.41, "PBEsol": 2.62, "RPBE": 2.3}, "in_r²SCAN": {"with_no_vacancy": {"distance_from_the_site_Å": 0.1, "neighbours": {"Ru": {"count": 8, "shortest_Å": 2.54, "mean_Å": 2.63}, "Ta": {"count": 4, "shortest_Å": 2.76, "mean_Å": 3.13}}, "charge_e": 1.57, "volume_Å³": 4.7, "moment_μB": 0.0}, "at_the_start": {"neighbours": {"Ru": {"count": 8, "shortest_Å": 2.56, "mean_Å": 2.81}, "Ta": {"count": 3, "shortest_Å": 2.84, "mean_Å": 3.04}}, "charge_e": 1.57, "volume_Å³": 5.3, "moment_μB": 0.0, "atoms_near": "Ru -1.30 -0.64 2.10; Ru -0.66 -1.97 -1.49; Ru -0.07 2.15 1.54; Ru 1.40 -1.31 1.95; Ru 1.51 -0.62 -2.21; Ta 1.67 2.10 -0.94; Ta -0.82 0.87 -2.69; Ru 2.99 -0.18 -0.02; Ru -0.78 2.78 -0.88; Ru 1.85 -2.58 -0.36; Ta -0.50 -3.17 0.92; Ru -2.65 2.00 0.75; Ru -2.82 -2.19 0.44"}}}, {"hop": 4, "cell": 3, "between_sites_of": "Ru", "no_barrier": "From both sites the guest relaxed to within 1 Å of one place, so it makes no hop between them.", "no_binding": "The guest's places with and without the vacancy are 2.7 Å apart, so the difference between two sites would count as binding.", "doubts": ["At the start, the guest lies over 1 Å from its place in the hop of the host's own atom."], "substitution_energy_eV": {"r²SCAN": 0.85, "PBEsol": 0.94, "RPBE": 0.88}, "barrier_of_the_host's_own_atom_eV": {"r²SCAN": 0.39, "PBEsol": 0.33, "RPBE": 0.33}, "vacancy's_formation_energy_with_no_guest_eV": {"r²SCAN": 1.48, "PBEsol": 1.52, "RPBE": 1.36}, "in_r²SCAN": {"with_no_vacancy": {"distance_from_the_site_Å": 0.1, "neighbours": {"Ru": {"count": 6, "shortest_Å": 2.52, "mean_Å": 2.64}, "Ta": {"count": 5, "shortest_Å": 2.62, "mean_Å": 2.84}}, "charge_e": 1.54, "volume_Å³": 4.7, "moment_μB": 0.0}, "at_the_start": {"neighbours": {"Ru": {"count": 6, "shortest_Å": 2.58, "mean_Å": 2.81}, "Ta": {"count": 5, "shortest_Å": 2.84, "mean_Å": 2.97}}, "charge_e": 1.54, "volume_Å³": 5.5, "moment_μB": 0.0, "atoms_near": "Ru 1.53 -1.71 1.19; Ru 0.00 -0.59 -2.55; Ru -1.20 -2.05 1.40; Ru 0.63 2.75 -0.04; Ta 2.48 1.14 0.76; Ta -2.35 -0.75 -1.44; Ru 2.21 -1.35 -1.35; Ta -1.32 2.13 -1.58; Ta -1.50 1.90 1.72; Ru 0.20 -2.96 -1.09; Ta 0.69 -0.22 3.16"}}}], "run_times": ["r²SCAN relaxations and elastic bands in our DFT code, for a hop into a vacancy, 3 runs (99 atoms): 30 to 74 s each on one H200.", "searches for lower electronic states, and single points in r²SCAN, PBEsol and RPBE, in our DFT code, 6 runs (99 to 100 atoms): 44 to 164 s each on one H200.", "a search for paths on the learned potential PET-MAD-S 1.6, 4 runs (99 atoms): 43 to 380 s each on 4 vCPUs (AMD EPYC, Intel Xeon).", "r²SCAN relaxations and elastic bands in our DFT code, for a hop into a vacancy, 5 runs (99 atoms): 18 to 44 s each on one H100.", "searches for lower electronic states, and single points in r²SCAN, PBEsol and RPBE, in our DFT code, 9 runs (99 to 100 atoms): 45 to 139 s each on one H100.", "r²SCAN relaxations in our DFT code, of a guest on the host's site, 4 runs (100 atoms): 291 to 786 s each on 8 vCPUs (Intel Xeon).", "r²SCAN relaxation of an element's crystal in our DFT code, 2 runs (2 atoms): 7 to 12 s each on 8 vCPUs (AMD EPYC).", "PBEsol relaxation of an element's crystal in our DFT code, 2 runs (2 atoms): 6 to 9 s each on 8 vCPUs (AMD EPYC).", "RPBE relaxation of an element's crystal in our DFT code, 2 runs (2 atoms): 7 to 8 s each on 8 vCPUs (AMD EPYC)."]}